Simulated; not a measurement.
{"material": "amorphous SiO₂/largely crystalline HfO₂ with an oxide layer of 75% Li and 25% Sc", "family": "dipole layers between amorphous silica and largely crystalline hafnia", "design": {"dopant": "Li", "codopant": "Sc", "share": 25}, "added_cations_1e14_per_cm2": {"Li": 5.44, "Sc": 1.81}, "method": "Learned potentials made this structure. NEP89 quenched the two films, and PET-MAD relaxed them, and then, with every mass set to 25 u, melted the middle of the stack at 5000 K, held it at 3200 K for 4.5 ps, cooled it to 1400 K in 9 ps and then to 100 K, and relaxed it. r²SCAN at 500 eV (PAW, Γ point, dipole correction) then relaxed it for up to 12 steps, towards 0.12 eV/Å. Atoms tagged 0 stayed where the potentials put them, and those tagged 2 moved as one body. The undoped stacks' and crystalline oxides' values were calculated beforehand in the DFT code, with the same PAW files. A threshold shift is the vacuum step of a blank, which is the same stack with a layer of HfO₂, less this stack's.", "check_against_measurements": "This method missed its check: for six elements, differences between mean shifts were 0.32 V off, where 0.25 was allowed and predicting no change gives 0.44. That supports a large change's direction, and not its size. The other quantities are unchecked. No measured shift was compared for Li. Measured with Sc alone, in other stacks: −0.05 V for a whole film of its oxide, with fixed charge taken out (Adachi et al., ECS Transactions 11(4), 157, 2007).", "limits": "There is no silicon channel, gate metal or fixed charge, and the layer was put at the interface by hand. The potentials have no explicit long-range electrostatics. PET-MAD's energies favour large dipoles more than r²SCAN's do, so it probably exaggerates differences between layers. The slab's free faces can set its gap. The melt's height is fixed by an assumed volume for each oxide, which the added thickness mostly repeats.", "note": "This is one small glass. Its step scatters from glass to glass by 0.6 to 1.2 V, depending on the layer, so only the mean of many is a prediction. A state's shares are as the DFT code divides it among the atoms, and another division would give other shares.", "zero_of_the_shifts": "The blank only adds HfO₂ to HfO₂, which should shift nothing, yet its vacuum step lies 0.26 ± 0.05 V from that of the stack with no layer, for an unknown cause. So the zero of these shifts is unsure by about that much, and those from the blank were mostly more negative than the measured ones.", "threshold_shift_of_all_cells_V": {"mean": -0.676, "standard_error": 0.066, "cells": 127, "mean_from_the_stack_with_no_layer": -0.414}, "r2SCAN": {"vacuum_step_hafnia_less_silica_eV": -1.066, "slab_gap_eV": 4.146, "highest_filled_state_shares": {"Si": 0.01, "O": 0.95, "Hf": 0.03, "Li": 0.0, "Sc": 0.0}, "lowest_empty_state_shares": {"Si": 0.03, "O": 0.31, "Hf": 0.07, "Li": 0.04, "Sc": 0.54}, "threshold_shift_V": -1.239, "largest_force_left_eV_per_angstrom": 0.253, "dopants": {"Li": {"effective_coordination_number": 2.52, "oxygen_bond_angstrom": 1.897, "share_of_its_oxygens_on_Si": 0.57, "share_of_its_oxygens_on_Hf": 0.71}, "Sc": {"effective_coordination_number": 4.51, "oxygen_bond_angstrom": 2.058, "share_of_its_oxygens_on_Si": 0.78, "share_of_its_oxygens_on_Hf": 0.44}}, "Si_O_Si_bridges": 41, "oxygens_on_one_Si": 14, "O_O_bonds": 0}, "structure_from_the_learned_potentials": {"cell_angstrom": [10.5, 10.5, 28.0], "elements": "Si O Si Si Si O O Si O O Si O O O O O Si O Si O O O O Si O Si Si O O O O Si O O O Si Si Si O O O Si Si Si Si O Si O O O O O O Si O O Si O O O O O O O O O Si O O Si O O Hf Hf O O O O Hf O Hf O O O O O O O Hf O O O O Hf Hf O O O Hf Hf O O Hf Hf O O O Hf O O O O O O O Hf Hf O Hf O O O O O O O O Hf O Hf O Hf Hf O O Hf O Hf O Hf O Hf Hf O Li Li Li O Li O O Li Li O Sc Sc O O", "tags": "00010100000110000111010101100011010000111011011010101100001101001110101121222121112211121121222212212221221122112221221111221112121121122122111111111111111111", "positions_angstrom": [[4.517, 4.554, 6.272], [3.075, 4.313, 6.966], [4.161, 9.939, 6.29], [7.108, 1.11, 12.032], [8.043, 7.101, 6.355], [4.104, 0.581, 10.347], [4.951, 3.144, 5.616], [3.866, 0.668, 8.77], [1.1, 3.578, 8.632], [8.564, 9.489, 8.721], [5.426, 1.963, 6.633], [8.356, 1.703, 12.883], [9.046, 7.537, 17.055], [9.339, 2.092, 8.361], [1.422, 2.11, 6.525], [8.844, 5.83, 5.759], [1.598, 0.598, 7.106], [6.57, 8.114, 14.302], [3.229, 2.618, 14.38], [7.528, 0.413, 10.644], [9.036, 8.365, 6.417], [5.91, 4.923, 16.738], [6.899, 2.22, 7.199], [7.404, 9.465, 13.995], [2.257, 0.732, 8.584], [6.692, 6.85, 10.933], [8.374, 9.556, 10.306], [7.51, 6.721, 7.853], [4.508, 1.939, 7.987], [8.569, 0.456, 6.464], [0.768, 8.14, 12.518], [10.323, 9.459, 12.65], [5.689, 4.797, 7.379], [4.519, 3.442, 14.977], [2.621, 10.382, 6.07], [6.006, 6.187, 8.152], [9.541, 4.578, 6.474], [8.461, 1.982, 6.98], [1.191, 5.812, 13.705], [5.751, 6.309, 9.725], [9.761, 9.687, 11.116], [9.264, 9.726, 7.254], [4.982, 4.964, 15.408], [1.013, 6.55, 12.261], [1.624, 3.633, 7.08], [9.884, 2.651, 14.795], [8.516, 2.934, 13.977], [5.227, 0.574, 5.818], [5.556, 7.193, 12.066], [0.638, 4.596, 6.215], [10.176, 5.968, 11.55], [5.017, 7.252, 7.431], [0.683, 0.129, 13.308], [5.339, 7.214, 13.709], [9.304, 4.631, 8.108], [4.519, 5.859, 5.282], [5.155, 7.275, 5.804], [0.322, 10.137, 7.298], [7.53, 8.216, 10.716], [3.971, 1.12, 14.263], [6.736, 7.377, 5.42], [6.487, 10.376, 12.968], [4.384, 8.617, 5.383], [4.37, 9.854, 7.929], [8.904, 9.189, 13.491], [9.552, 3.67, 10.539], [9.039, 4.85, 11.582], [8.979, 3.137, 5.958], [2.342, 6.261, 11.432], [10.008, 3.449, 8.993], [2.974, 2.892, 12.772], [7.658, 5.596, 11.202], [3.836, 2.686, 21.198], [1.976, 6.031, 18.581], [9.08, 1.275, 20.713], [3.839, 1.314, 22.673], [2.089, 3.804, 20.896], [7.361, 10.315, 15.375], [0.338, 2.69, 21.194], [7.321, 2.329, 19.081], [5.49, 1.039, 18.626], [1.902, 2.713, 15.238], [5.585, 1.276, 20.712], [3.834, 6.574, 22.644], [1.247, 5.348, 16.563], [1.206, 2.561, 17.97], [7.216, 10.271, 18.611], [2.092, 9.061, 20.884], [5.541, 6.252, 18.55], [5.17, 10.391, 16.813], [7.337, 4.135, 22.717], [2.306, 7.586, 17.243], [3.834, 4.132, 22.719], [0.34, 7.944, 21.165], [5.585, 5.282, 22.282], [9.085, 3.801, 20.902], [0.351, 0.03, 18.918], [3.843, 9.37, 22.703], [9.09, 0.02, 22.29], [0.401, 8.855, 17.302], [5.585, 3.802, 20.906], [0.339, 4.134, 22.711], [7.34, 7.941, 21.169], [2.026, 6.733, 15.243], [0.336, 6.574, 22.636], [5.582, 6.529, 20.69], [3.871, 10.267, 19.003], [9.127, 6.113, 18.535], [5.594, 9.059, 20.887], [2.089, 6.534, 20.686], [3.815, 7.688, 13.95], [4.015, 7.672, 19.108], [7.334, 1.316, 22.674], [0.341, 9.372, 22.703], [0.339, 1.315, 22.664], [8.967, 0.814, 18.64], [3.841, 7.942, 21.166], [7.334, 6.574, 22.645], [7.45, 3.564, 17.36], [0.344, 7.626, 18.968], [5.742, 2.33, 17.088], [9.096, 2.194, 17.24], [9.081, 6.53, 20.687], [7.344, 9.371, 22.708], [9.072, 4.713, 16.898], [7.316, 5.059, 18.78], [9.236, 10.014, 17.046], [2.088, 5.282, 22.275], [2.15, 10.146, 17.014], [7.334, 2.688, 21.2], [0.85, 8.392, 15.387], [7.437, 8.754, 17.269], [9.087, 5.282, 22.277], [0.286, 5.019, 18.948], [7.344, 7.632, 19.003], [5.592, 0.02, 22.291], [2.093, 1.278, 20.711], [0.286, 3.558, 16.529], [9.089, 9.059, 20.885], [2.092, 0.02, 22.288], [3.802, 5.165, 18.604], [2.148, 0.963, 18.621], [3.881, 8.927, 17.529], [5.696, 5.689, 14.153], [9.044, 0.891, 15.713], [0.727, 1.926, 13.712], [4.107, 3.572, 17.753], [3.839, 2.285, 19.039], [1.728, 9.965, 14.763], [5.608, 7.75, 17.079], [7.303, 2.848, 15.062], [3.592, 7.503, 11.794], [2.81, 4.567, 11.898], [5.906, 2.157, 11.957], [4.164, 1.35, 12.115], [5.766, 1.267, 15.411], [8.751, 4.241, 13.051], [3.68, 5.754, 15.786]]}, "structure_after_r2SCAN": {"cell_angstrom": [10.5, 10.5, 28.0], "elements": "Si O Si Si Si O O Si O O Si O O O O O Si O Si O O O O Si O Si Si O O O O Si O O O Si Si Si O O O Si Si Si Si O Si O O O O O O Si O O Si O O O O O O O O O Si O O Si O O Hf Hf O O O O Hf O Hf O O O O O O O Hf O O O O Hf Hf O O O Hf Hf O O Hf Hf O O O Hf O O O O O O O Hf Hf O Hf O O O O O O O O Hf O Hf O Hf Hf O O Hf O Hf O Hf O Hf Hf O Li Li Li O Li O O Li Li O Sc Sc O O", "tags": "00010100000110000111010101100011010000111011011010101100001101001110101121222121112211121121222212212221221122112221221111221112121121122122111111111111111111", "positions_angstrom": [[4.517, 4.554, 6.272], [3.075, 4.313, 6.966], [4.161, 9.939, 6.29], [7.541, 0.957, 12.197], [8.043, 7.101, 6.355], [4.203, 0.606, 10.33], [4.951, 3.144, 5.616], [3.866, 0.668, 8.77], [1.1, 3.578, 8.632], [8.564, 9.489, 8.721], [5.426, 1.963, 6.633], [8.9, 1.49, 12.884], [9.699, 7.027, 17.076], [9.339, 2.092, 8.361], [1.422, 2.11, 6.525], [8.844, 5.83, 5.759], [1.598, 0.598, 7.106], [6.799, 7.834, 14.181], [3.707, 2.281, 14.48], [7.781, 0.162, 10.832], [9.036, 8.365, 6.417], [6.568, 4.546, 16.65], [6.899, 2.22, 7.199], [7.758, 9.115, 14.04], [2.257, 0.732, 8.584], [6.858, 6.662, 10.912], [8.564, 9.347, 10.315], [7.51, 6.721, 7.853], [4.508, 1.939, 7.987], [8.569, 0.456, 6.464], [1.132, 7.903, 12.504], [10.576, 9.144, 12.568], [5.689, 4.797, 7.379], [4.996, 3.086, 15.1], [2.621, 10.382, 6.07], [6.006, 6.187, 8.152], [9.541, 4.578, 6.474], [8.461, 1.982, 6.98], [1.689, 5.484, 13.588], [5.831, 6.197, 9.735], [10.024, 9.341, 11.021], [9.264, 9.726, 7.254], [5.518, 4.621, 15.421], [1.284, 6.307, 12.222], [1.624, 3.633, 7.08], [10.441, 2.544, 14.762], [9.021, 2.69, 14.027], [5.227, 0.574, 5.818], [5.708, 6.952, 12.036], [0.638, 4.596, 6.215], [10.31, 5.836, 11.722], [5.017, 7.252, 7.431], [0.863, -0.192, 13.321], [5.595, 6.869, 13.676], [9.304, 4.631, 8.108], [4.519, 5.859, 5.282], [5.155, 7.275, 5.804], [0.322, 10.137, 7.298], [7.692, 8.016, 10.677], [4.456, 0.834, 14.168], [6.736, 7.377, 5.42], [6.923, 10.323, 13.265], [4.384, 8.617, 5.383], [4.37, 9.854, 7.929], [9.164, 8.754, 13.36], [9.642, 3.597, 10.556], [9.185, 4.704, 11.681], [8.979, 3.137, 5.958], [2.484, 5.939, 11.237], [10.008, 3.449, 8.993], [3.382, 2.74, 12.931], [7.8, 5.421, 11.248], [4.474, 2.084, 21.192], [2.633, 5.514, 18.546], [9.718, 0.673, 20.706], [4.476, 0.712, 22.666], [2.727, 3.202, 20.889], [7.886, 9.76, 15.512], [0.976, 2.088, 21.187], [7.953, 1.786, 19.07], [6.09, 0.52, 18.606], [2.422, 2.219, 15.397], [6.223, 0.674, 20.706], [4.472, 5.972, 22.637], [1.869, 4.854, 16.512], [1.698, 1.975, 18.109], [7.828, 9.77, 18.572], [2.729, 8.459, 20.878], [6.16, 5.742, 18.518], [5.59, 10.016, 16.749], [7.975, 3.532, 22.71], [2.859, 7.114, 17.245], [4.471, 3.53, 22.712], [0.978, 7.342, 21.158], [6.223, 4.68, 22.275], [9.723, 3.199, 20.895], [0.954, -0.569, 18.938], [4.481, 8.768, 22.696], [9.728, -0.582, 22.283], [1.022, 8.357, 17.362], [6.223, 3.2, 20.9], [0.977, 3.532, 22.704], [7.978, 7.339, 21.162], [2.53, 6.308, 15.228], [0.974, 5.972, 22.63], [6.22, 5.927, 20.684], [4.518, 9.696, 19.021], [9.737, 5.584, 18.531], [6.232, 8.457, 20.88], [2.727, 5.932, 20.679], [4.087, 7.315, 14.01], [4.597, 7.091, 19.074], [7.972, 0.714, 22.667], [0.979, 8.77, 22.696], [0.977, 0.713, 22.657], [9.592, 0.321, 18.608], [4.479, 7.34, 21.159], [7.972, 5.972, 22.638], [8.022, 3.069, 17.347], [0.968, 7.047, 18.99], [6.308, 1.886, 17.111], [9.666, 1.699, 17.185], [9.719, 5.928, 20.68], [7.981, 8.769, 22.701], [9.624, 4.255, 16.904], [7.896, 4.528, 18.786], [9.864, 9.527, 17.035], [2.726, 4.68, 22.268], [2.75, 9.627, 17.048], [7.972, 2.086, 21.193], [1.36, 7.919, 15.398], [8.109, 8.241, 17.284], [9.724, 4.68, 22.27], [0.921, 4.438, 18.804], [7.99, 7.083, 19.001], [6.23, -0.582, 22.284], [2.731, 0.676, 20.704], [0.851, 3.126, 16.677], [9.727, 8.457, 20.878], [2.73, -0.582, 22.282], [4.443, 4.606, 18.55], [2.752, 0.405, 18.64], [4.475, 8.422, 17.511], [6.053, 5.349, 14.062], [9.564, 0.372, 15.712], [1.172, 1.552, 13.82], [4.687, 2.993, 17.725], [4.437, 1.728, 19.035], [2.077, 9.335, 14.437], [6.254, 7.335, 17.089], [7.843, 2.4, 15.111], [3.901, 7.05, 11.307], [2.831, 4.419, 12.33], [6.374, 2.032, 12.05], [4.579, 1.344, 12.08], [6.244, 0.836, 15.393], [8.946, 4.043, 13.13], [4.268, 5.461, 15.869]]}, "run_times": ["melt and quench of 2 cells with the learned potential PET-MAD, 64 runs (158 atoms): 2,094 to 6,253 s each on 4 vCPUs (AMD EPYC, Intel Xeon).", "r²SCAN relaxation, 127 runs (158 atoms): 86 to 1,004 s each on 16 vCPUs (AMD EPYC, Intel Xeon).", "HSE06 single point, 4 runs (158 atoms): 359 to 595 s each on 16 vCPUs (AMD EPYC, Intel Xeon)."]}